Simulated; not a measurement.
{"formula": "Nb5Si3B", "space_group": "P6_3/mcm", "property": "phonon-limited electrical resistivity", "method": {"name": "Harmonic phonons and their coupling to the electrons by linear response in r²SCAN, without spin–orbit coupling, and then the Boltzmann equation, whose result our own script scales to the converged plasma energy", "program": "dft", "known_error": "In our tests it gave 0.35 to 1.6 times the measured resistivities of 37 compounds, and typically 0.85 times."}, "notes": ["The mesh of phonons stands for a supercell 15 Å wide. The electrons' smearing of 0.4 eV, with which the phonons were calculated, can hide a weak charge-density wave. For the sums over the Fermi surface, the phonons and their coupling were interpolated onto a much denser mesh.", "The resistivity that is given without an axis is the inverse of the conductivity's mean over directions, the mean free path is a mean too, and the plasma energy a root mean square.", "In our tests on 20 superconductors, λ in r²SCAN was typically 1.5 times the value inferred from experiment."], "caution": "Some of these results are doubtful; see the notes after them.", "structure": {"cell": {"a": 7.639, "c": 5.262}, "sites": [["Nb", "4d", "1/3", "2/3", 0], ["Nb", "6g", 0.2473, 0, 0.25], ["Si", "6g", 0.5978, 0, 0.25], ["B", "2b", 0, 0, 0]], "relaxed_in": "r²SCAN", "starting_structure": "a calculated one from the Materials Project"}, "values": {"resistivity_300K_microohm_cm": 40, "resistivity_by_axis_300K_microohm_cm": {"a": 42, "c": 35}, "resistivity_rise_300K_percent_per_K": 0.4, "resistivity_77K_microohm_cm": 4.2, "resistivity_of_8nm_wire_along_best_of_three_axes_300K_microohm_cm": 50, "current_weighted_mean_free_path_300K_nm": 4.5, "drude_lifetime_300K_fs": 9.8, "electronic_thermal_conductivity_by_wiedemann_franz_300K_W_per_m_K": 19, "plasma_energy_eV": 3.6, "plasma_energy_by_axis_eV": {"a": 3.4, "c": 3.8}, "root_mean_square_fermi_speed_1e6_m_per_s": 0.39, "states_of_both_spins_at_fermi_level_per_eV_per_atom": 0.47, "electron_phonon_coupling_lambda": 0.47, "transport_electron_phonon_coupling": 0.48, "phonon_energy_below_which_half_of_the_transport_coupling_lies_meV": 22, "phonon_energy_below_which_half_of_the_resistivity_at_77K_lies_meV": 20}, "ground_state": {"method": "r²SCAN", "program": "dft", "energy_above_hull_meV_per_atom": 0, "magnetic_order": "none"}, "notes_on_the_results": {"notes": ["In μΩ cm, the resistivity is 1207 times the transport coupling, λ_tr, over the square of the plasma energy in eV, times 0.89 for how fully 300 K excites the phonons, and times 0.97 for the rest: the current favours the states that scatter least, and the bands change within kT of the Fermi level. The rise with temperature and the value at 77 K are by Ziman's formula, which at 77 K lay 10 to 80% above the full Boltzmann equation in our tests.", "The wire is a square one along c, the best of three directions at right angles, whose walls scatter every electron diffusely. Wires in other directions may differ: in our two tests on cubic metals, they gave up to 7% more in NiAl, and about twice as much in ReO₃.", "The mean free path isn't scaled to the converged plasma energy, and its convergence with the mesh for the Fermi surface wasn't checked. With an eighth of the points on the mesh for the Fermi surface, the resistivity comes out 7% lower, and changes by up to 7% along single directions, and the wire's differs by 24%. That is usually mostly the coarser mesh's own error, and no error bar. The full mesh's density of states is within 3% of the converged one. The phonons' own mesh wasn't refined. At q = (0, 0, 0.5) and q = (0.5, 0, 0.5) in the reciprocal axes of the cell that is given, where a distortion would double the primitive cell, the phonons are merely interpolated, so an instability there could be missed."]}, "run_times": {"this_property": ["r²SCAN single point (18 atoms, 45 k-points): 10 s on 4 vCPUs (AMD EPYC).", "r²SCAN single point (18 atoms, 490 k-points): 9 s on 16 vCPUs (AMD EPYC).", "r²SCAN relaxation (18 atoms, 175 k-points, 2 steps): 8 s on 16 vCPUs (AMD EPYC).", "r²SCAN DFPT electron–phonon coupling with its ground state, Boltzmann resistivity and Eliashberg equations (18 atoms, 96 k-points, 12-point q-mesh, 2,592-point fine k- and q-mesh): 3.3 h on 60 vCPUs (AMD EPYC).", "Together these used 196 vCPU-hours."]}}